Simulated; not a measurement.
{"formula": "Ag2HgSiSe2S2", "space_group": "Fmm2", "property": "point defect", "of": {"defect": "S vacancy"}, "method": {"name": "HSE06 supercell at one k-point, with the atoms held where r²SCAN left them after a search in PBEsol, and corrected for its size", "program": "VASP 6.6.1, with our DFT code for the band gap and the permittivities, and pydefect 0.10.1 for the correction", "known_error": "Seven anion vacancies' levels were 0.5 eV from measured ones on average."}, "notes": ["Charges from +2 to 0 were calculated, in a supercell of 48 atoms whose images lie 10.9 Å apart. There, at one mean-value k-point, away from Γ, VASP relaxed seven defect structures with PBEsol, and then, with r²SCAN, the best at each charge that the defect held. A relaxation stops, often at its first step in the second functional, once it is predicted to gain under 4 meV more in the first or 8 meV in the second, and that gain is counted. One that runs out of steps may have up to 50 meV left. The size correction (after Kumagai and Oba) uses a static permittivity taken as 10.2 to 18.2 by axis. In our DFT code's perturbation theory with r²SCAN a polar vibration is too near zero in frequency to fix the permittivity, and that vibration is taken as real and very soft.", "VASP then ran HSE06 on three of the defect's structures and on the perfect cell, with the atoms held. Those are the states that were stable in r²SCAN or might become so, and the hybrid hasn't tested any other charge. The valence-band top is the perfect cell's highest level, moved by r²SCAN's step from its k-point to the true top, and the gap of 1.1 eV is HSE06's by our DFT code. These values leave out spin–orbit coupling, which hardly changes the ground state's gap.", "Only the nearest neighbours are listed, so longer bonds may be left out.", "The remaining notes are on the crystal's structure and ground state.", "r²SCAN puts Cu's and Ag's filled d levels too high, so such a compound's gap is typically 0.6 to 1.1 eV too narrow, and can close."], "caution": "Some of these results are doubtful; see the notes after them.", "values": {"host_band_gap_eV": 1.06, "stable_charges": [2, 0], "further_charges_may_be_stable": true, "transition_levels": [{"charges": "+2/0", "above_valence_band_eV": 0.54, "below_conduction_band_eV": 0.52}]}, "structure": {"cell": {"a": 8.013, "b": 8.198, "c": 11.757}, "sites": [["Ag", "8b", 0.25, 0.25, 0], ["Hg", "4a", 0, 0, 0.2456], ["Si", "4a", 0, 0, 0.7285], ["Se", "8c", 0, 0.2166, 0.8525], ["S", "8d", 0.2166, 0, 0.6229]], "relaxed_in": "r²SCAN", "starting_structure": "a calculated one from the Open Quantum Materials Database"}, "ground_state": {"method": "r²SCAN", "program": "our DFT code", "energy_above_hull_meV_per_atom": 41, "magnetic_order": "none"}, "notes_on_the_results": {"notes": ["As the Fermi level rises through the gap, the defect's charge goes from +2 to 0. (+2/0) lies 0.54 eV above the valence-band top and 0.52 eV below the conduction-band bottom. It takes more than one electron at once (negative U), and there the charge +1 lies 0.48 eV higher by a hydrogen-like estimate. No negative state was found to be stable in the gap.", "Counting from the valence-band top, the study from r²SCAN's energies, in the same gap, has (+2/0) at 0.42 eV.", "At a charge of +2, its nearest Si (at first 2.13 Å away) moves about 0.75 Å outwards, and its 2 nearest Ag (at first 2.52 Å away) move about 0.85 Å outwards. At a charge of 0, one Ag atom nearby moves 1.1 Å towards the site, and then has 1 S at 2.62 Å, 1 Si at 2.63 Å, 1 Ag at 2.72 Å and 2 Se at 3.13 to 3.18 Å, while one other Ag atom moves 1.1 Å towards the site.", "No run was made at a negative charge, since the search stops where PBEsol shows no level of the defect's own for more electrons, so such a state isn't ruled out."]}, "run_times": {"this_property": ["Our DFT code, r²SCAN single point (8 atoms, 4×4×4 k-mesh): 10 s on 4 vCPUs (AMD EPYC).", "Our DFT code, HSE06 single point with band energies (8 atoms, 75 k-points, bands at 3 k-points): 77 s on 16 vCPUs (AMD EPYC).", "Our DFT code, r²SCAN single point with band energies (8 atoms, 5×5×5 k-mesh, bands at 4 k-points): 13 s on 4 vCPUs (AMD EPYC).", "Our DFT code, r²SCAN DFPT Γ-point phonons, permittivity and Born charges with their ground state (8 atoms, 200 k-points, further k-points of its own for the field's response): 97 s on 16 vCPUs (AMD EPYC).", "Our DFT code, r²SCAN DFPT Γ-point phonons with their ground state (8 atoms, 864 k-points): 1.8 min on 16 vCPUs (AMD EPYC).", "pydefect, finite-size charge corrections, 8 runs: 2 to 4 s each on 4 vCPUs (AMD EPYC), summing to 22 s.", "Its runs, timed or not, include those on the perfect crystal, and the semilocal search for the defect's structures."]}}